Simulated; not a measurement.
{"formula": "CsTmCdTe3", "space_group": "Cmcm", "property": "relaxed structure and ground state", "method": {"name": "vdW-DF3-opt2", "program": "VASP 6.6.1", "in_general": "The crystal is relaxed with density functional theory in VASP, a plane-wave PAW code, using vdW-DF3-opt2, a nonlocal van der Waals functional, with spin. DFT starts from a learned potential's guess (PET-MAD or PET-OMat) where that lies near the starting structure, and from the starting structure too where the guess goes far. A few collinear magnetic orders are tried wherever a moment survives, and the relaxation keeps the starting symmetry unless such an order lowers it. All this is at 0 K, for perfectly ordered crystals, without zero-point energy, spin–orbit coupling or a Hubbard U. VASP gives the energies, forces and stresses, and our own optimiser moves the atoms and the cell, with the stress corrected for the finite cutoff.", "caveats": ["Tm's empty 4f level may really lie below the conduction band, and narrow the gap.", "Holding 4f in the core can leave false steps in formation energy against La and Lu, which keep it in the valence. We haven't measured them in vdW-DF3-opt2. A frozen 4f shell overstates the lanthanides' contraction. In our r²SCAN tests against measured cells, insulators' volumes were typically 2% too large with Pr or Nd and 1 to 2% too small with Dy to Tm, against 0.5% too large with Y, La or Lu.", "Spin–orbit coupling, which is left out, may narrow this gap. In our tests on 257 tellurides, pooled over methods from PBE and r²SCAN to hybrids and G₀W₀, it took 0.2 eV off the gap in the median, and up to 0.6.", "Our PAW files hold the 4f electrons of Tm in the core, as those of a trivalent ion, so its 4f moments and levels are left out unless a method treats that shell by name."]}, "notes": ["Tm is calculated as trivalent, with its 4f electrons held in the core, so their moment and levels are left out."], "values": {"volume_Å3_per_atom": 35.86, "density_g_per_cm3": 6.15, "formation_energy_eV_per_atom": -1.069, "band_gap_eV": 1.4, "least_direct_gap_eV": 1.42, "magnetic_order_without_4f_moments": "none"}, "structure": {"cell": {"a": 4.442, "b": 16.642, "c": 11.643}, "sites": [["Cs", "4c", 0, 0.2497, 0.25], ["Tm", "4a", 0, 0, 0], ["Cd", "4c", 0, 0.5419, 0.25], ["Te", "4c", 0, 0.9345, 0.25], ["Te", "8f", 0, 0.375, 0.5416]], "relaxed_in": "vdW-DF3-opt2", "starting_structure": "a measured one from the Crystallography Open Database", "before_relaxation": {"space_group": "Cmcm", "cell": {"a": 4.457, "b": 16.824, "c": 11.696}, "sites": [["Cs", "4c", 0, 0.2519, 0.25], ["Tm", "4a", 0, 0, 0], ["Cd", "4c", 0, 0.5409, 0.25], ["Te", "4c", 0, 0.9363, 0.25], ["Te", "8f", 0, 0.3774, 0.5439]]}}, "measured": ["Measured at an unlisted temperature: a = 4.457 Å, b = 16.824 Å and c = 11.696 Å (Liu et al., Inorganic Chemistry, 2008; COD 4304180). The relaxed volume is 1.9% smaller. In the measured cell, the relaxed fractional coordinates put every atom within 0.05 Å of its measured place."], "notes_on_the_results": {"notes": ["Relaxed CsTmCdTe₃: space group Cmcm, 12 atoms in the primitive cell, 35.86 Å³ per atom, 6.15 g/cm³", "Neighbours: Cs has 8 Te (2 at 3.79, 4 at 3.89 and 2 at 3.98 Å). Tm has 6 Te (4 at 3.08 and 2 at 3.11 Å) [TmTe₆ octahedron, angles 85 to 95°]. Cd has 4 Te (2 at 2.79 and 2 at 2.85 Å) [CdTe₄ tetrahedron, angles 102 to 121°]. Te1 has 2 Cd at 2.85 Å, 2 Tm at 3.11 Å and 2 Cs at 3.79 Å. Te2 has 1 Cd at 2.79 Å, 2 Tm at 3.08 Å and 3 Cs (2 at 3.89 and 1 at 3.98 Å). The shortest Tm–Cd distance is 3.73 Å.", "Formation energy: −1.069 eV per atom, from bcc Cs (space group Im-3m), hcp Tm (space group P6_3/mmc), hcp Cd (space group P6_3/mmc) and trigonal Te (space group P3_121).", "Holding 4f in the core can leave false steps in formation energy against La and Lu, which keep it in the valence. We haven't measured them in vdW-DF3-opt2. A frozen 4f shell overstates the lanthanides' contraction. In our r²SCAN tests against measured cells, insulators' volumes were typically 2% too large with Pr or Nd and 1 to 2% too small with Dy to Tm, against 0.5% too large with Y, La or Lu. Tm's empty 4f level may really lie below the conduction band, and narrow the gap.", "Magnetism: no moments survive from a start with parallel spins. Tm's 4f moment is left out, since its 4f electrons are held in the core.", "Band gap (vdW-DF3-opt2): 1.40 eV, indirect, from Γ to the zone-boundary point k = (0, 1, 0). The least direct gap is 1.42 eV, at Γ. Spin–orbit coupling, which is left out, may narrow this gap. In our tests on 257 tellurides, pooled over methods from PBE and r²SCAN to hybrids and G₀W₀, it took 0.2 eV off the gap in the median, and up to 0.6. Here k is in the reciprocal axes of the conventional cell."]}, "run_times": {"this_calculation": ["VASP, vdW-DF3-opt2 single point (12 atoms, 12 k-points, spin-polarised, light settings): 54 s on 16 vCPUs (Intel Xeon).", "The learned potential PET-OMat, finite-difference Hessian to precondition DFT's relaxation, 2 runs (12 atoms): 10 to 11 s each on 4 vCPUs (AMD EPYC).", "VASP, vdW-DF3-opt2 relaxation, 2 runs (12 atoms): 3.9 min (12 k-points, 5 steps) and 6.2 min (81 k-points, 3 steps) on 16 vCPUs (AMD EPYC).", "VASP, vdW-DF3-opt2 single point with band energies (12 atoms, 24 k-points, bands at 56 k-points): 2.6 min on 16 vCPUs (Intel Xeon).", "Together these used 3.7 vCPU-hours."]}}